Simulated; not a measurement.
{"formula": "Ba3MgSi2", "space_group": "Ibam", "property": "spin–orbit splittings at the band edges", "method": {"name": "r²SCAN with spin–orbit coupling", "program": "dft", "known_error": "In our tests on 11 semiconductors with no atom heavier than tellurium, r²SCAN's split-off energies were typically 5% under the measured ones (in Carrier and Wei, arXiv:cond-mat/0403409), while its gaps are usually too narrow, and its spin splittings have had only one test against measurement (Sakano et al., arXiv:1205.3005)."}, "notes": ["The bands, and so the gap, were made self-consistent with spin–orbit coupling, with no atom moved.", "The crystal has an inversion, which with time reversal keeps every level twofold, so no band's spins are split."], "caution": "The crystal's structure or ground state is in some doubt; see the notes after the results.", "structure": {"cell": {"a": 7.806, "b": 15.335, "c": 6.966}, "sites": [["Ba", "4a", 0, 0, 0.25], ["Ba", "8j", 0.1877, 0.3197, 0], ["Mg", "4b", 0.5, 0, 0.25], ["Si", "8j", 0.207, 0.6067, 0]], "relaxed_in": "r²SCAN", "starting_structure": "a calculated one from the Alexandria database"}, "values": {"r²SCAN_gap_without_the_coupling_eV": 0.25, "r²SCAN_gap_with_the_coupling_eV": 0.25, "valence_top_at": "Γ", "conduction_bottom_at": "Γ", "valence_spin_splitting_meV": 0, "valence_spin_splitting_coefficient_α_eV_Å": 0, "conduction_spin_splitting_meV": 0, "conduction_spin_splitting_coefficient_α_eV_Å": 0}, "ground_state": {"method": "r²SCAN", "program": "dft", "energy_above_hull_meV_per_atom": 77, "magnetic_order": "none"}, "notes_on_the_results": {"notes": ["Without the coupling, neither edge is a threefold level that lies clear of the other bands, so no split-off energy is given.", "The remaining notes are on the crystal's structure and ground state.", "In r²SCAN, a gap as narrow as this crystal's is often half the real one, or less."]}, "run_times": {"this_property": ["r²SCAN+SOC single point with band energies (12 atoms, 48 k-points, with a search for the band edges over many further k-points): 21 s on 16 vCPUs (AMD EPYC)."]}}